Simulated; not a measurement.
{"film": "amorphous Sc₂O₃", "guest": "Cd", "charge": "+2", "method": "Plane-wave PAW DFT in our DFT code, at Γ, in fixed periodic cells with one added atom of the guest. Many starts were proposed by a learned potential, and r²SCAN found every structure here, with a cutoff of 330 eV, coarse grids and a held total spin. Energies are single points at those structures, with a free spin and the program's search for lower electronic states, in r²SCAN, r²SCAN+rVV10 and PBEsol at 570 eV, and in HSE06 and DD-PBE0 at 510 eV. (The cutoffs are smooth, and the program's warnings quote their upper ends, 10% higher.) Another method may prefer another site, spin or path than r²SCAN's. DD-PBE0 is PBE0 with 1/ε∞ of exact exchange, here 0.23. A full shell with a wide gap was tested for a magnetic state only in r²SCAN. There is no spin–orbit coupling, and no thermal or zero-point term. A cell's highest filled and lowest empty Kohn–Sham levels are given where they lie at the guest, shifted for its images, which can put them outside the gap.", "cells": "The film is modelled by 6 periodic cells, with no surface, which were chosen from 11 for a low energy and a wide gap. First the learned potential PET-MAD-S 1.6 quenched them from the melt at a median rate of about 300 K/ps, with springs to keep hot anions from pairing. r²SCAN, in an earlier build of our DFT code, then aged each by keeping whichever of over 100 local disturbances lowered it, and r²SCAN+rVV10 relaxed it to zero stress. This record uses 2 of them.", "check_against_measurements": "This film and charge haven't been checked. In the method's main check, which it missed, singly charged ions' barriers in SiO₂ and As₂Se₃ were about a quarter too low. Six looser comparisons were from 56% too low to 31% too high, and four disputed or doubtful measurements were missed by factors of 2 to 9.", "known_errors": "Cells' barriers scatter by a median 21% of their mean. A missed chain leaves a barrier too high, and a missed site too low. Searched twice as hard from another seed, 11 barriers under 2.8 eV moved by a mean of 7% (37% at worst). Higher ones are usually too high: 11 moved by a mean of 12% (39% at worst), mostly downwards. The RPA, at r²SCAN's structures, differed from 113 full shells' barriers by a mean of 4%, and VASP's r²SCAN from 14 barriers by 1%. In cells four times as large, 9 barriers at charge +1 moved by a mean of 1.4%, and 3 other saddles weren't found again. Real films have rarer and deeper traps, and other defects, than a few small cells do.", "film_alone": {"atoms_in_a_cell": {"O": 63, "Sc": 42}, "density_g_per_cm3": 3.88, "r²SCAN_permittivity_at_Γ_as_a_median_of_three_cells": {"static": 20.17, "optical": 4.29}, "gap_at_Γ_eV": {"r²SCAN": 4.35, "r²SCAN+rVV10": 4.34, "PBEsol": 3.83, "HSE06": 5.58, "DD-PBE0": 6.14}}, "definitions": "A cell's barrier is the highest top on the lowest chain of hops found that takes the guest from its lowest site to a site at least 10 Å away, and counts from the lowest site. The search, in r²SCAN, pulled the guest from the low sites in many directions, ran elastic bands between some of them, converged the saddles that mattered, and relaxed to both sides of each. The other methods were run only at the first site and r²SCAN's one or two highest tops, so they can miss their own highest. It's that atom's own barrier, with no field and no other defect. The charge is the whole cell's, and the barrier has no correction for its images. The film's strain energy is that of its atoms as they stand, with the guest taken away, over the untouched film. Its lasting change compares the last site with the first, each emptied and relaxed. Two of the film's atoms count as bonded up to 0.33 Å over their covalent radii's sum, unless both are Si, Ge, B or P and they share two or more N, O or C neighbours. A bond is listed as broken or made only if their distance also changes by over 0.5 Å, and a metal's contacts with metals, Si or Ge aren't listed.", "this_charge's_mean_energy_over_the_stablest_at_mid-gap_eV": {"r²SCAN": 0.0, "HSE06": 0.0}, "mean_barrier_eV": {"r²SCAN": 2.5, "r²SCAN+rVV10": 2.5, "PBEsol": 2.29, "HSE06": 2.57, "DD-PBE0": 2.56}, "methods_spread_percent_of_r²SCAN's": 11, "methods_agree_on_the_cells'_order": true, "rates": {"about": "log₁₀ of the rate a second of such a move, from each method's mean barrier, with an assumed prefactor of 10¹³ a second, no field, and the film and the charge unchanged. An error of 0.2 eV is 1.5 powers of ten at 400 °C.", "100 °C": {"r²SCAN": -20.8, "r²SCAN+rVV10": -20.8, "PBEsol": -17.9, "HSE06": -21.7, "DD-PBE0": -21.6, "r²SCAN's_slowest_and_fastest_cells": [-24.6, -16.8]}, "400 °C": {"r²SCAN": -5.7, "r²SCAN+rVV10": -5.7, "PBEsol": -4.1, "HSE06": -6.2, "DD-PBE0": -6.2, "r²SCAN's_slowest_and_fastest_cells": [-7.8, -3.5]}}, "by_cell": {"cell 1": {"search": "3 paths that a learned potential proposed, 295 pulls and 16 bands met 83 sites and 20 converged saddles, in 8,099 force calls, of which the last 3,644 gained little or nothing.", "barrier_eV": {"r²SCAN": 2.78, "r²SCAN+rVV10": 2.81, "PBEsol": 2.39, "HSE06": 2.75, "DD-PBE0": 2.76}, "r²SCAN": {"lowest_site": {"film's_bonds_changed": {"broken": {"Sc–O": 16}, "made": {"Sc–O": 14}}, "neighbours_Å": "O 2.07, O 2.12, O 2.28, O 2.40, O 2.43, O 2.44", "guest's_Bader_charge_e": 1.23, "cell's_moment_μB": 0, "highest_filled_level": {"over_the_film's_valence_edge_eV": -0.12, "share_on_the_guest": 0.11}, "film's_strain_energy_eV": 1.86, "atoms_within_3.6_Å_of_the_guest_xyz": "O 1.14 -1.65 0.52; O -0.90 1.85 -0.51; O -1.74 -1.10 0.98; O 1.75 0.94 -1.35; O -0.88 -0.89 -2.08; O 1.18 1.22 1.76; Sc -0.32 2.64 1.28; Sc -2.33 0.85 -1.61; Sc -0.50 -2.72 1.41; Sc 2.13 -0.64 2.16; Sc 0.89 -0.25 -3.00; Sc 0.66 2.72 -1.69; O 1.70 -1.90 -2.12; Sc -0.12 -2.89 -1.79; Sc 2.90 -1.90 -0.42"}, "highest_top": {"distance_from_the_lowest_site_Å": 5.6, "film's_bonds_changed_since_then": {"broken": {"Sc–O": 9}, "made": {"Sc–O": 11}}, "neighbours_Å": "O 2.00, O 2.00, O 2.18, Sc 2.73", "guest's_Bader_charge_e": 1.14, "cell's_moment_μB": 0, "lowest_empty_level": {"over_the_film's_valence_edge_eV": 3.25, "share_on_the_guest": 0.28}, "film's_strain_energy_eV": 2.99, "atoms_within_3.6_Å_of_the_guest_xyz": "O -0.82 1.78 -0.36; O 0.96 -1.75 -0.11; O 1.51 0.91 1.28; Sc -1.20 -2.03 -1.38; Sc 2.80 -0.45 0.07; O 2.26 0.77 -1.62; Sc -2.29 1.39 1.18; Sc 0.52 2.79 1.00; O 0.15 -1.38 -2.70; O -1.72 -0.05 2.66; O -2.31 -2.26 0.28; O -2.56 -0.62 -1.93; Sc 1.28 -2.77 1.66; O -1.07 2.58 2.23; Sc 1.39 2.63 -2.00"}, "hops": [{"top_eV": 0.97, "neighbours_at_the_top_Å": "O 2.06, O 2.10, O 2.31, O 2.35, O 2.49, O 2.49", "next_site_eV": 0.64, "neighbours_there_Å": "O 2.07, O 2.10, O 2.29, O 2.38, O 2.48, O 2.49", "guest_moves_Å": 0.1, "film's_largest_move_Å": 1.2}, {"top_eV": 2.15, "neighbours_at_the_top_Å": "O 2.05, O 2.13, O 2.34, O 2.39, O 2.44, O 2.52, Sc 2.70", "next_site_eV": 1.67, "neighbours_there_Å": "O 2.21, O 2.22, O 2.24, O 2.27, O 2.37, O 2.37, Sc 2.76", "guest_moves_Å": 2.9, "film's_largest_move_Å": 1.8}, {"top_eV": 1.98, "neighbours_at_the_top_Å": "O 2.21, O 2.21, O 2.22, O 2.26, O 2.33, O 2.48, Sc 2.78", "next_site_eV": 1.69, "neighbours_there_Å": "O 2.14, O 2.16, O 2.20, O 2.27, O 2.30", "guest_moves_Å": 0.5, "film's_largest_move_Å": 0.8, "lesser_sites_passed": 1}, {"top_eV": 2.78, "neighbours_at_the_top_Å": "O 2.00, O 2.00, O 2.18, Sc 2.73", "next_site_eV": 0.86, "neighbours_there_Å": "O 2.13, O 2.13, O 2.27, O 2.30, O 2.54", "guest_moves_Å": 4.8, "film's_largest_move_Å": 1.2}, {"top_eV": 1.3, "neighbours_at_the_top_Å": "O 2.14, O 2.14, O 2.22, O 2.31, O 2.54", "next_site_eV": 0.91, "neighbours_there_Å": "O 2.19, O 2.20, O 2.22, O 2.40, O 2.42", "guest_moves_Å": 0.3, "film's_largest_move_Å": 1.2}, {"top_eV": 2.38, "neighbours_at_the_top_Å": "O 2.00, O 2.00, O 2.36, O 2.38", "next_site_eV": 0.28, "neighbours_there_Å": "O 2.15, O 2.17, O 2.40, O 2.42, O 2.44, O 2.64, O 2.67", "guest_moves_Å": 3.1, "film's_largest_move_Å": 1.3}], "film's_bonds_changed_at_the_end": {"broken": {"Sc–O": 14}, "made": {"Sc–O": 12}}, "lasting_change_in_the_film_eV": -0.04}}, "cell 2": {"search": "392 pulls and 20 bands met 81 sites and 17 converged saddles, in 9,936 force calls, of which the last 3,710 gained little or nothing.", "barrier_eV": {"r²SCAN": 2.21, "r²SCAN+rVV10": 2.18, "PBEsol": 2.19, "HSE06": 2.39, "DD-PBE0": 2.36}, "r²SCAN": {"lowest_site": {"film's_bonds_changed": {"broken": {"Sc–O": 2}, "made": {"Sc–O": 1}}, "neighbours_Å": "O 2.15, O 2.17, O 2.22, O 2.37, O 2.67", "guest's_Bader_charge_e": 1.25, "cell's_moment_μB": 0, "film's_strain_energy_eV": 2.19, "atoms_within_3.6_Å_of_the_guest_xyz": "O 1.18 1.67 0.66; O -0.08 -1.36 1.69; O 0.93 0.12 -2.01; O -1.88 0.35 -1.41; O -2.41 -0.27 1.12; O -0.26 -2.65 -0.98; Sc -1.45 -2.50 0.70; Sc -0.64 1.29 -2.63; O 3.01 -0.87 0.50; Sc -2.88 1.49 0.23; Sc 1.06 -1.76 -2.55; Sc 1.91 -1.72 2.07; O -1.56 2.75 0.94; Sc 0.15 2.53 2.21; Sc 3.01 0.96 1.20; Sc -1.64 -0.44 3.00; O 2.10 0.09 2.85"}, "highest_top": {"distance_from_the_lowest_site_Å": 9.5, "film's_bonds_changed_since_then": {"broken": {"Sc–O": 17}, "made": {"Sc–O": 17}}, "neighbours_Å": "O 2.12, O 2.14, O 2.15, O 2.37", "guest's_Bader_charge_e": 1.23, "cell's_moment_μB": 0, "film's_strain_energy_eV": 4.99, "atoms_within_3.6_Å_of_the_guest_xyz": "O -0.51 2.05 0.18; O -1.95 -0.87 0.08; O 1.85 -0.97 -0.49; O -0.04 -0.29 2.35; Sc -2.06 -0.42 2.08; Sc 1.91 -1.97 1.26; O -0.36 -1.18 -2.89; Sc 0.97 2.93 -0.79; O 2.70 1.79 -0.55; O 2.58 0.01 2.07; Sc 1.54 -2.17 -2.04; O -3.05 1.46 0.87; O 0.35 -3.47 0.26; Sc -2.22 2.75 -0.60"}, "hops": [{"top_eV": 1.11, "neighbours_at_the_top_Å": "O 2.13, O 2.16, O 2.20, O 2.42, O 2.54", "next_site_eV": 0.67, "neighbours_there_Å": "O 2.13, O 2.14, O 2.30, O 2.34, O 2.45", "guest_moves_Å": 0.9, "film's_largest_move_Å": 1.5}, {"top_eV": 2.1, "neighbours_at_the_top_Å": "O 2.03, O 2.12, O 2.35, O 2.59", "next_site_eV": 1.21, "neighbours_there_Å": "O 2.15, O 2.16, O 2.20, O 2.22, O 2.53", "guest_moves_Å": 3.2, "film's_largest_move_Å": 0.9}, {"top_eV": 1.67, "neighbours_at_the_top_Å": "O 2.07, O 2.15, O 2.26, O 2.26, O 2.53", "next_site_eV": 1.44, "neighbours_there_Å": "O 2.19, O 2.27, O 2.32, O 2.35, O 2.38, O 2.69, Sc 2.77", "guest_moves_Å": 1.8, "film's_largest_move_Å": 1.1, "lesser_sites_passed": 1}, {"top_eV": 1.68, "neighbours_at_the_top_Å": "O 2.11, O 2.15, O 2.23, O 2.34, O 2.38, Sc 2.67", "next_site_eV": 1.21, "neighbours_there_Å": "O 2.03, O 2.21, O 2.23, O 2.31, O 2.60, Sc 2.62", "guest_moves_Å": 3.7, "film's_largest_move_Å": 0.8, "lesser_sites_passed": 2}, {"top_eV": 1.48, "top_is": "the highest point of a pull or a band, as no saddle converged", "neighbours_at_the_top_Å": "O 2.07, O 2.11, O 2.15, O 2.40, Sc 2.69", "next_site_eV": 0.43, "neighbours_there_Å": "O 2.07, O 2.10, O 2.20, O 2.24", "guest_moves_Å": 0.6, "film's_largest_move_Å": 1.5, "lesser_sites_passed": 1}, {"top_eV": 2.21, "neighbours_at_the_top_Å": "O 2.12, O 2.14, O 2.15, O 2.37", "next_site_eV": 0.93, "neighbours_there_Å": "O 2.11, O 2.17, O 2.27, O 2.34, O 2.37", "guest_moves_Å": 1.9, "film's_largest_move_Å": 2.0, "lesser_sites_passed": 1}], "film's_bonds_changed_at_the_end": {"broken": {"Sc–O": 11}, "made": {"Sc–O": 9}}, "lasting_change_in_the_film_eV": 2.01}}}, "doubts": ["Some of these results are doubtful; see the notes after them."], "notes_on_the_results": {"doubts": ["In cell 2 the guest leaves the film damaged, so a lower way probably exists, which may be a collective one."]}, "run_times": ["further relaxations at one charge, in r²SCAN at the searches' cutoff, in our DFT code, 2 runs (106 atoms): 56 to 74 s each on one H100.", "a stretch of the search for hops, in r²SCAN at the searches' cutoff, in our DFT code, 3 runs (106 atoms): 341 to 1,080 s each on one H100.", "searches for saddles and their ends with a learned potential, and not DFT, 2 runs (106 atoms): 415 to 441 s each on one shared H100.", "saddles from proposed paths, in r²SCAN at the searches' cutoff, in our DFT code (106 atoms): 43 s on one H100.", "single points in r²SCAN, with the search for lower states, in our DFT code, 8 runs (105 to 106 atoms): 166 to 591 s each on 8 vCPUs (AMD EPYC 9755).", "single points in r²SCAN, then r²SCAN+rVV10, then PBEsol, with the search for lower states, in our DFT code, 5 runs (106 atoms): 134 to 153 s each on 8 vCPUs (AMD EPYC 9755).", "single points in HSE06, then DD-PBE0, with the search for lower states, in our DFT code, 5 runs (106 atoms): 19 to 30 s each on one H100.", "relaxations of the film with the guest taken out, in r²SCAN at the searches' cutoff, in our DFT code, 2 runs (105 atoms): 265 to 518 s each on 4 vCPUs (AMD EPYC 9755)."]}